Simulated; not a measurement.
{"formula": "C12H7N2O7Pr", "space_group": "Cc", "property": "orbital make-up of the electronic states", "method": {"name": "r²SCAN+rVV10, with Löwdin's projections of the states", "program": "our DFT code", "known_error": "In our tests on 61 crystals, our DFT code and VASP agreed within 0.05 eV on a centre and 1 point on a share nine times in ten, but another choice of orbitals often changes a share by 10 to 60% of itself, and typically moves a centre by 0.1 eV, or by 0.3 for an early metal's d and 0.7 for a metal's p."}, "notes": ["Our DFT code projects the states on free atoms' orbitals, made orthogonal by Löwdin's method, and our own script averages over energy, so counts and shares are approximate.", "A shell's centre is the mean energy of the middle 80% of its filled states, over all its element's atoms, and its marks are the means around their 10% and 90% points. Its count includes its share of the bonds, so a formally empty shell has one too.", "What a shell has below the lowest energy that is counted, as in the 2s bands of N, O and F, is left out, so its count can be short.", "Energies are from the valence-band top, and states are counted down to −12 eV. A shell may have gaps between its marks, so its centre is a mean and needn't be a level. Weight in a distant band can pull a mark far out, and the centre too.", "The shares of the highest filled and the lowest empty state are means over any states that are degenerate with them. Those within 0.3 eV can differ, since a flatter band nearby can outweigh that state.", "The rest of the states lies in shells that aren't named, such as most elements' outer s, or in no orbital, as between the atoms. Most metals' empty p shells aren't projected on, so their neighbours' counts and shares take in part of that weight.", "The d shell of Pr is wide enough to take in part of the neighbours' states, so its weight in the filled states can be too high.", "The remaining notes are on the crystal's structure and ground state.", "Pr is calculated as trivalent, with its 4f electrons held in the core, so their moment and levels are left out. Its PAW file is pslibrary's, regenerated with an added f projector that was set by agreement with VASP.", "Pr's filled 4f level can really lie above the anions' bands, and narrow the gap greatly.", "The gap in r²SCAN+rVV10 is usually too narrow, unless a real 4f level lies inside it."], "structure": {"cell": {"a": 17.357, "b": 10.608, "c": 6.765, "beta": 111.05}, "sites": [["Pr", "4a", 0.0013, 0.2486, -0.0076], ["C", "4a", 0.006, 0.4438, 0.4026], ["C", "4a", 0.0743, -0.0013, 0.7901], ["C", "4a", 0.0882, 0.4561, 0.5761], ["C", "4a", 0.1348, 0.3504, 0.6671], ["C", "4a", 0.1525, 0.0752, 0.3409], ["C", "4a", 0.1918, 0.4055, 0.2732], ["C", "4a", 0.2113, 0.2711, 0.3284], ["C", "4a", 0.2128, 0.3682, 0.8141], ["C", "4a", 0.2295, 0.0207, 0.4461], ["C", "4a", 0.2437, 0.4901, 0.8682], ["C", "4a", 0.2926, 0.2202, 0.4235], ["C", "4a", 0.2992, 0.0926, 0.4846], ["O", "4a", 0.0064, 0.0549, 0.1912], ["O", "4a", 0.0813, 0.1116, 0.8526], ["O", "4a", 0.3188, 0.4997, 0.5139], ["O", "4a", 0.3586, 0.2881, 0.451], ["O", "4a", 0.4164, 0.2791, 0.0958], ["O", "4a", 0.4627, 0.0415, 0.3437], ["O", "4a", 0.4856, 0.1637, 0.8197], ["N", "4a", 0.1154, 0.4266, 0.1316], ["N", "4a", 0.1449, 0.1962, 0.284], ["H", "4a", 0.1097, 0.2572, 0.6202], ["H", "4a", 0.2332, 0.0771, 0.9944], ["H", "4a", 0.2522, 0.2897, 0.891], ["H", "4a", 0.3425, 0.4114, 0.5005], ["H", "4a", 0.36, 0.0527, 0.5636], ["H", "4a", 0.3927, 0.3634, 0.0621], ["H", "4a", 0.4389, 0.2572, -0.0125]], "relaxed_in": "r²SCAN+rVV10", "starting_structure": "a measured one from the Crystallography Open Database"}, "values": {"filled_shells": {"Pr 5d": {"electrons_per_atom": 1.2, "centre_eV": -4.04, "lower_mark_eV": -7.7, "upper_mark_eV": -1.4}, "C 2p": {"electrons_per_atom": 2.4, "centre_eV": -5.44, "lower_mark_eV": -10.0, "upper_mark_eV": -1.2}, "O 2p": {"electrons_per_atom": 4.7, "centre_eV": -3.88, "lower_mark_eV": -7.9, "upper_mark_eV": -1.2}, "N 2p": {"electrons_per_atom": 3.5, "centre_eV": -4.33, "lower_mark_eV": -9.2, "upper_mark_eV": -1.4}, "H 1s": {"electrons_per_atom": 0.5, "centre_eV": -6.55, "lower_mark_eV": -9.8, "upper_mark_eV": -4.0}}, "shares_within_0.3_eV_of_the_valence_band_top_percent": {"C 2p": 64, "O 2p": 32, "N 2p": 2, "Pr 5d": 1, "the rest": 2}, "shares_within_0.3_eV_of_the_conduction_band_bottom_percent": {"C 2p": 58, "N 2p": 28, "O 2p": 7, "Pr 5d": 3, "the rest": 4}, "shares_of_the_highest_filled_state_percent": {"C 2p": 64, "O 2p": 33, "N 2p": 1, "the rest": 2}, "shares_of_the_lowest_empty_state_percent": {"C 2p": 57, "N 2p": 29, "O 2p": 7, "Pr 5d": 2, "the rest": 4}}, "ground_state": {"method": "r²SCAN+rVV10", "program": "our DFT code", "energy_above_hull_meV_per_atom": 186, "magnetic_order_without_4f_moments": "none"}, "run_times": {"this_property": ["Our DFT code, r²SCAN+rVV10 single point with density of states (58 atoms, 36 k-points, 441-point k-mesh for the density of states): 4.7 min on 16 vCPUs (AMD EPYC)."]}}